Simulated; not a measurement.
{"material": "amorphous Hf₂Si₂O₅N₂", "defect": "interstitial K", "method": "These results are calculated by density functional theory, in the hybrid HSE06 unless a key names another functional. The film is modelled by 6 periodic cells, with no surface, which were chosen from 12 for a low energy, a wide gap and few dangling bonds. First the learned potential PET-MAD-S 1.6 quenched them from the melt at about 70 K/ps, with springs to keep hot anions from pairing. r²SCAN then aged each by keeping whichever of over 100 local disturbances lowered it, and r²SCAN+rVV10 relaxed it to zero stress. Plain r²SCAN then relaxed its atoms once more. Each site is a random hollow of a cell. The film only relaxes about the defect, and isn't melted or annealed with it, so an impurity that was there during growth may be bonded otherwise. The search can move the defect by a bond or more, and to another place at each charge. Our plane-wave PAW DFT code relaxed each charge at fixed volume and spin, first in r²SCAN (500 eV) from distorted starts and from the neighbouring charges' structures, and then in HSE06 (450 eV) from the best of those, at Γ. Spin–orbit coupling and zero-point motion are left out. Charged cells have Kumagai and Oba's correction, and vertical levels that of Gake et al., both in our own code, with the film's dielectric constants from perturbation theory in r²SCAN, at Γ in one to three of its cells.", "known_error": "In our tests, mostly on vacancies, H and main-group guests in oxides and nitrides, a site's thermodynamic level in HSE06 moved by 0.05 eV in VASP at the same structures (root mean square), by 0.2 in a cell four times as large, and by 0.2 with 60% more starts, which moved a mean of six sites by 0.1. Most hardly moved, and a few by 1 eV or more. Those starts moved HSE06's vertical levels by 0.4 eV, and formation energies in both HSE06 and r²SCAN by 0.2, apart from two sites in Si₃N₄. Where we compared them, HSE06's gaps of such cells lay from about 1.5 eV under measured ones (SiO₂ and AlN) to about 1 over (Nb₂O₅), so whether a level near an edge is in a real film's gap isn't settled.", "check_against_measurements": "We found no measured level of an identified defect in an amorphous nitride. In HSE06, eleven vertical levels in amorphous oxides were 0.9 eV from measured absorption, photoemission and detrapping energies (root mean square), which misses our bar of 0.6, though an absorption also has the attraction that these leave out. The error in a change was 1.2 eV, against 2.1 for predicting none. HSE06's thermodynamic levels in two silicate glasses failed against redox potentials in melts: under 80% of pairs were in order, and changes were worse than predicting none. A melt compensates each charge and these cells don't, and the errors follow the defect's charge, by about 1 eV for each unit.", "definitions": "A level is the Fermi level at which two relaxed charges are equal in energy, whatever barrier lies between them. A vertical level keeps the atoms of its first charge, and has no attraction between electron and hole. Each method's edges are its own highest filled and lowest empty levels of the same cell with nothing added. They can be tail states, and they and the film's own traps can lie on the miscoordinated atoms that a fast quench leaves. U is the level at which a charge gains an electron less that at which it loses one. It is given only at sites where every carrier is on or beside the defect, and the spin on the K changes in both steps with no bond between anions made or broken, so its mean needn't be the difference of the mean levels. A carrier counts as spread if under about half of it lies in a sphere of 15 atoms' volume. So small a cell can't hold a shallow, hydrogen-like state. A state with no unpaired electron is spin-restricted. Each method has its own state of each charge, which is the lowest that it found, except that one with a spread carrier has to be 0.7 eV lower to count, and one with a carrier trapped elsewhere 0.5 eV. Charges that weren't tried can be lower, as the film itself can trap further carriers. A bond is any contact within 0.45 Å of the covalent radii's sum that no third atom bridges at over 80°. Formation energies have the Fermi level at the method's own valence edge, and exchange atoms with bcc K. They leave out what the glass itself gained, where undoing the defect shows a gain. If the K held all the change, its formal valence would be the charge. An atom's spin or share is that in its Voronoi cell.", "charges_tried": ["+1", "0"], "site": "4 of 6", "place_angstrom": [2.53, 3.89, 7.34], "the_host_cells_atoms_by_number_of_bonds_in_r2scan": {"Hf": {"5": 7, "6": 10, "7": 2, "9": 1}, "N": {"3": 12, "4": 8}, "O": {"2": 21, "3": 29}, "Si": {"4": 19, "5": 1}}, "structure_before_relaxing_made_from_the_r2scan_host": {"lattice_angstrom": [[10.876, -0.064, -0.208], [-0.064, 11.077, -0.252], [-0.207, -0.256, 11.695]], "positions_angstrom": {"Hf1": [4.78, 10.76, 4.33], "Hf2": [4.6, 4.97, 7.13], "Hf3": [8.33, 6.34, 6.22], "Hf4": [5.16, 3.08, 9.85], "Hf5": [0.09, 10.51, 6.63], "Hf6": [8.18, 7.62, 2.85], "Hf7": [7.34, 10.61, 2.22], "Hf8": [6.65, -0.38, 10.93], "Hf9": [1.3, 1.28, 0.93], "Hf10": [2.22, 3.99, 10.44], "Hf11": [4.92, 8.63, 1.07], "Hf12": [3.78, 6.69, 9.64], "Hf13": [10.32, 2.46, 8.62], "Hf14": [0.69, 7.73, 10.58], "Hf15": [10.52, 0.1, 3.29], "Hf16": [7.01, 2.77, 0.82], "Hf17": [1.5, 6.82, 6.31], "Hf18": [8.03, 11.08, 7.68], "Hf19": [4.77, 5.28, 1.6], "Hf20": [4.99, 7.99, 6.64], "N21": [1.23, 8.74, 6.93], "N22": [5.94, 4.15, 11.49], "N23": [5.22, 6.91, -0.14], "N24": [10.38, 5.94, 6.03], "N25": [1.42, 2.44, 9.31], "N26": [2.34, 0.2, 10.92], "N27": [2.92, 3.88, 3.04], "N28": [2.6, 6.42, 4.58], "N29": [2.5, 8.68, 9.62], "N30": [9.64, 3.83, 10.02], "N31": [3.97, 4.68, 9.17], "N32": [8.99, 10.16, 6.06], "N33": [3.35, 6.75, 7.4], "N34": [7.63, 6.15, 10.36], "N35": [4.21, 8.77, 4.86], "N36": [0.73, 7.76, 0.91], "N37": [2.93, 9.2, 0.6], "N38": [7.1, 5.98, 1.68], "N39": [9.95, 5.52, 0.33], "N40": [0.99, 3.45, 0.55], "O41": [4.41, 1.54, 3.95], "O42": [8.0, 5.79, 4.16], "O43": [3.06, 1.56, 1.74], "O44": [8.05, 7.36, 7.91], "O45": [10.43, 0.84, 11.08], "O46": [8.97, 2.98, 0.71], "O47": [1.92, 6.05, 10.22], "O48": [5.91, 6.26, 6.28], "O49": [10.16, 6.56, 9.58], "O50": [6.83, 10.48, 4.31], "O51": [2.95, 5.06, 0.72], "O52": [0.26, 1.72, 2.59], "O53": [1.83, -0.13, 8.32], "O54": [3.73, 4.13, 5.65], "O55": [3.91, 1.2, 8.81], "O56": [4.19, 7.27, 2.45], "O57": [6.6, 0.81, 1.16], "O58": [8.64, 1.17, 3.49], "O59": [5.48, 5.11, 3.51], "O60": [5.2, 10.19, 2.43], "O61": [0.64, 0.15, 5.17], "O62": [4.99, 0.52, 6.43], "O63": [2.11, 8.69, 3.16], "O64": [3.95, 9.69, 7.68], "O65": [9.67, 3.47, 4.57], "O66": [7.55, 3.47, 2.97], "O67": [4.72, 9.78, 11.01], "O68": [9.97, 7.06, 2.67], "O69": [0.77, 10.41, 1.72], "O70": [10.16, 0.51, 8.09], "O71": [6.14, -0.03, 8.81], "O72": [5.58, 7.3, 8.75], "O73": [7.81, 8.03, 4.84], "O74": [7.32, 2.53, 5.41], "O75": [7.0, 8.71, 1.55], "O76": [5.14, 3.16, 1.84], "O77": [10.6, 3.35, 6.96], "O78": [6.58, 9.43, 6.66], "O79": [10.43, 9.32, 10.37], "O80": [1.26, 4.31, 5.27], "O81": [3.6, 2.69, 10.92], "O82": [8.03, 4.54, 6.93], "O83": [9.02, 9.62, 2.91], "O84": [6.49, 1.7, 10.66], "O85": [7.12, 8.82, 10.09], "O86": [5.87, 3.34, 7.69], "O87": [8.47, -0.17, 9.84], "O88": [0.91, 5.44, 2.44], "O89": [8.6, 10.68, 0.28], "O90": [8.11, 2.01, 7.83], "Si91": [10.18, 3.81, 0.02], "Si92": [-0.07, 6.49, 1.67], "Si93": [9.51, 10.56, 10.77], "Si94": [2.67, 4.69, 4.55], "Si95": [1.86, 4.35, 1.74], "Si96": [8.36, 2.63, 4.15], "Si97": [4.78, 0.11, 7.95], "Si98": [7.03, 5.05, 3.13], "Si99": [7.62, 9.53, 5.4], "Si100": [3.04, 9.82, 10.88], "Si101": [2.33, 9.36, 8.07], "Si102": [9.25, 5.5, 10.38], "Si103": [1.62, 9.0, 1.64], "Si104": [3.32, 7.76, 3.81], "Si105": [7.16, 7.45, 9.27], "Si106": [10.62, 4.28, 5.64], "Si107": [7.31, 3.11, 6.94], "Si108": [6.72, 6.01, -0.08], "Si109": [2.34, 1.04, 9.47], "Si110": [3.94, 2.45, 2.72], "K111": [2.53, 3.89, 7.34]}}, "gap_in_hse06_ev": 4.31, "gap_in_r2scan_ev": 3.32, "levels": [{"charges": "+1/0", "above_valence_edge_in_hse06_ev": 3.57, "below_conduction_edge_in_hse06_ev": 0.74, "above_valence_edge_in_r2scan_ev": 2.84, "notes_on_hse06": ["Here a carrier lies mainly on the film's atoms beyond the defect's first neighbours at charge 0, in a trap that the film has anyway or that the defect made."]}], "states_in_hse06": [{"charge": "+1", "unpaired_electrons": 0, "lowest_of_the_charges_tried_at_fermi_levels": "below 3.57 eV", "formation_energy_in_r2scan_ev": -4.0, "correction_included_in_hse06_ev": 0.36, "bonds_of_the_added_K": "O at 2.59, O at 2.72, O at 2.75, O at 2.83, O at 2.88, O at 3.08, O at 3.08, O at 3.12 Å", "unpaired_electrons_tried_in_either_method": [0], "starts": {"HSE06": 1, "r²SCAN": 7}, "largest_force_ev_per_angstrom": 0.01, "relaxed_positions_of_atoms_that_moved_over_0.15_angstrom": {"O41": [4.26, 1.53, 3.99], "K111": [2.44, 1.99, 6.18]}}, {"charge": "0", "unpaired_electrons": 1, "carriers": "some trapped elsewhere in the film", "lowest_of_the_charges_tried_at_fermi_levels": "above 3.57 eV", "formation_energy_in_r2scan_ev": -1.16, "bonds_of_the_added_K": "O at 2.55, O at 2.71, O at 2.77, O at 2.87, O at 2.96, O at 3.05, O at 3.06, O at 3.08 Å", "atoms_with_most_spin": [{"atom": "Hf17", "spin": 0.6, "from_the_added_atom_angstrom": 4.9, "bonds": "N at 2.08, N at 2.14, N at 2.15, N at 2.27 Å"}], "unpaired_electrons_tried_in_either_method": [1], "starts": {"HSE06": 3, "r²SCAN": 15}, "largest_force_ev_per_angstrom": 0.023, "relaxed_positions_of_atoms_that_moved_over_0.15_angstrom": {"Hf5": [0.06, 10.39, 6.77], "N21": [1.13, 8.66, 7.25], "N37": [3.0, 9.3, 0.74], "O45": [10.43, 0.78, 11.22], "O52": [0.35, 1.68, 2.75], "O61": [0.69, 0.07, 5.31], "O80": [1.22, 4.21, 5.09], "K111": [2.38, 1.97, 6.22]}}]}